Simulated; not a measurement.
{"formula": "Ag2MgNiF6", "space_group": "Fm-3m", "property": "dielectric response", "method": {"name": "r²SCAN+U (U = 2.4 eV on Ni) finite displacements for the vibrations and the Born charges, by forces and Berry phases, and HSE06 perturbation theory for the electronic permittivity, at 0 K, in its magnetic order and averaged over that order's domains", "program": "dft", "known_error": "In our tests of this method on magnetic insulators in which HSE06 gave a value, most of them with a U, the electronic permittivity was typically 5% from the measured one (12 crystals, whose mean errors reached 10%), and the static one typically 7% (15, many measured at room temperature, whose mean errors reached 21%)."}, "notes": ["Perturbation theory here doesn't take r²SCAN with spin, so the electronic permittivity is HSE06's, on the same structure.", "The indices and the reflectance, at normal incidence, hold well below the gap and above the vibrations, and the polarisability is by Clausius and Mossotti's relation.", "Tensors have x along a and y in the plane of a and b, and a Born tensor is that of the atom at its site's listed position, with a row for each direction of the field.", "The listed frequencies are harmonic, at Γ and transverse, with each degenerate set given once, and a negative one is imaginary. Stability away from Γ wasn't calculated.", "The remaining notes are on the crystal's structure and ground state.", "In our tests on five chlorides and bromides, the gap in r²SCAN with a U was up to 1.5 eV too narrow. We have tested no fluoride, whose gap may be several eV too narrow.", "r²SCAN+U can choose the wrong magnetic order, or give one to a crystal that really has none."], "caution": "Some of these results are doubtful; see the notes after them.", "values": {"static_permittivity": null, "electronic_permittivity": 2.57, "ionic_permittivity": null, "refractive_index": 1.6, "principal_refractive_indices": [1.604, 1.604, 1.604], "birefringence": 0.0, "reflectance_below_the_gap": 0.054, "electronic_polarisability_Å3_per_formula_unit": 9.97, "static_permittivity_tensor": null, "electronic_permittivity_tensor": [[2.57, 0, 0], [0, 2.57, 0], [0, 0, 2.57]], "born_charges_e": [{"site": "Ag", "mean": 1.48}, {"site": "Mg", "mean": 2.15}, {"site": "Ni", "mean": 2.06}, {"site": "F", "mean": -1.19, "tensor": [[-1.41, 0, 0], [0, -1.08, 0], [0, 0, -1.08]]}], "infrared_active_frequencies_cm-1": [65, 227, 359, 528], "permittivity_that_each_adds": null, "other_optical_frequencies_cm-1": [-123, 54, 134, 247, 419, 567], "highest_polar_longitudinal_frequency_cm-1": 592}, "structure": {"cell": {"a": 7.862}, "sites": [["Ag", "8c", 0.25, 0.25, 0.25], ["Mg", "4a", 0, 0, 0], ["Ni", "4b", 0.5, 0.5, 0.5], ["F", "24e", 0.248, 0, 0]], "relaxed_in": "r²SCAN+U (U = 2.4 eV on Ni)", "starting_structure": "a calculated one from the Alexandria database"}, "ground_state": {"method": "r²SCAN+U", "program": "dft", "energy_above_hull_meV_per_atom": 24, "magnetic_order": "antiferromagnetic"}, "notes_on_the_results": {"notes": ["The static permittivity is too unsure to count as a result. A vibration at Γ is imaginary, at 123i cm⁻¹, so in r²SCAN+U the crystal would distort, unless zero-point motion or heat holds it. The ions' response holds only at a minimum. Moving the atoms along the vibration at 123i cm⁻¹ would lower the space group to I4/m, R-3 or C2/m, or further, depending on how its components are combined. As calculated, the static permittivity would be 17.1.", "The lowest optical vibration's kinetic energy is 100% F, and the highest one's 100% F.", "The structure's symmetry forbids piezoelectricity.", "For comparison, the crystal was relaxed again and calculated wholly in PBEsol, with a U of 6.2 eV on Ni. Its volume there is 0.3% larger. Its gap on the k-mesh is then 1.84 eV. That gives a mean electronic permittivity of 3.03 and no firm static one, with the lowest vibration at 135i cm⁻¹. That relaxation, and any run in PBEsol with phonons or Berry phases, count in this record's times, but not in its values."]}, "run_times": {"this_property": ["r²SCAN+U finite-difference Γ-point phonons with their ground state (20 atoms, 64 k-points, spin-polarised): 4.5 min on 16 vCPUs (Intel Xeon).", "r²SCAN+U single point with Berry-phase polarisation, 5 runs (20 atoms, 144 k-points, spin-polarised): 54 to 80 s each on 4 vCPUs (Intel Xeon), summing to 6.2 min.", "r²SCAN+U single point with Berry-phase polarisation, 8 runs (20 atoms, 144 k-points, spin-polarised): 13 to 81 s each on 16 vCPUs, summing to 5.4 min.", "HSE06 single point (20 atoms, 36 k-points, spin-polarised): 71 s on 16 vCPUs (Intel Xeon).", "HSE06 DFPT permittivity and Born charges with their ground state (20 atoms, 36 k-points, further k-points of its own for the field's response, spin-polarised): 6.7 min on 32 vCPUs (Intel Xeon).", "PBEsol+U single point (20 atoms, 36 k-points, spin-polarised): 14 s on 4 vCPUs (AMD EPYC).", "PBEsol+U relaxation (20 atoms, 36 k-points, spin-polarised, 5 steps): 20 s on 4 vCPUs (AMD EPYC).", "PBEsol+U relaxation (20 atoms, 150 k-points, spin-polarised, 2 steps): 10 s on 16 vCPUs (AMD EPYC).", "PBEsol+U single point with band energies (20 atoms, 150 k-points, bands at 48 k-points, spin-polarised): 13 s on 16 vCPUs (AMD EPYC).", "PBEsol+U single point with band energies (20 atoms, 150 k-points, bands at 8 k-points, spin-polarised): 22 s on 4 vCPUs (AMD EPYC).", "PBEsol+U DFPT Γ-point phonons, permittivity and Born charges with their ground state (20 atoms, 64 k-points, further k-points of its own for the field's response, spin-polarised): 2.1 min on 16 vCPUs (Intel Xeon).", "Together these used 7.7 vCPU-hours."]}}